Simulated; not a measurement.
{"formula": "WMo9", "space_group": "P4/mmm", "property": "electric field gradients and quadrupole couplings", "method": {"name": "r²SCAN", "program": "dft", "known_error": "In our tests on 74 crystals, 83 quadrupole couplings of various elements lay typically 10% from the measured ones, and within 25% four times in five, though small ones can be far off."}, "notes": ["Spin–orbit coupling is left out, which can move the gradients at and beside W. In our tests it moved some heavy elements' by next to nothing, and Bi's in Bi₂Se₃ by over half."], "caution": "Some of these results are doubtful; see the notes after them.", "values": {"sites": null}, "structure": {"cell": {"a": 3.153, "c": 15.756}, "sites": [["W", "1a", 0, 0, 0], ["Mo", "1d", 0.5, 0.5, 0.5], ["Mo", "2g", 0, 0, 0.2004], ["Mo", "2g", 0, 0, 0.4], ["Mo", "2h", 0.5, 0.5, 0.1003], ["Mo", "2h", 0.5, 0.5, 0.3001]], "relaxed_in": "r²SCAN", "starting_structure": "a guess, made by putting other elements into another crystal's structure, and relaxing or resizing it with learned potentials"}, "ground_state": {"method": "r²SCAN", "program": "dft", "energy_above_hull_meV_per_atom": 1, "magnetic_order": "none"}, "notes_on_the_results": {"notes": ["The gradients are for atoms at rest. Vzz is the tensor's principal value of largest size, in 10²¹ V/m², and η its asymmetry. C_Q is the size of eQVzz/h, for ⁹⁵Mo, which has spin 5/2 and Q = −22 mb (Stone, IAEA, INDC(NDS)-0833, 2021). A site's number counts its element's sites in the structure's order. None is given as a value, since a gradient at Mo didn't settle.", "The gradient at Mo1 didn't settle, since its Vzz of about −0.01 changes by 0.14 on a coarser mesh of k-points.", "The gradient at Mo2 didn't settle, since its Vzz of about +0.28 changes by 0.11 on a coarser mesh of k-points.", "The gradient at Mo3 didn't settle, since its Vzz of about −0.19 changes by 0.09 on a coarser mesh of k-points.", "The gradient at Mo4 didn't settle, since its Vzz of about +0.16 changes by 0.08 on a coarser mesh of k-points.", "The gradient at Mo5 didn't settle, since its Vzz of about −0.23 changes by 0.11 on a coarser mesh of k-points.", "Vzz at other sites: W −1.23.", "At another element's site that isn't called unsure, a coarser mesh of k-points may change the gradient by up to a quarter, or by 0.04 × 10²¹ V/m² where it is small."]}, "run_times": {"this_property": ["r²SCAN single point with electric field gradients (10 atoms, 2,592 k-points): 15 s on 16 vCPUs (AMD EPYC).", "r²SCAN single point with electric field gradients (10 atoms, 1,176 k-points): 26 s on 4 vCPUs (AMD EPYC).", "Together these used 5.7 vCPU-minutes."]}}